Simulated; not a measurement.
{"formula": "Ag6TeS2", "space_group": "C2/c", "property": "surface energy and band edges", "of": {"face": "(2 0 -1)", "termination": "Ag, with S at 0.98 Å beneath it as cut"}, "method": {"name": "r²SCAN on a slab", "program": "dft"}, "notes": ["The cut isn't flat, but goes round some atoms.", "The slab is bare and stoichiometric. A learned potential (PET-OMat) chose its cut and starting positions, from which r²SCAN relaxed it, with its middle held.", "The values leave out spin–orbit coupling.", "The remaining notes are on the crystal's structure and ground state.", "r²SCAN puts Cu's and Ag's filled d levels too high, so such a compound's gap is typically 0.6 to 1.1 eV too narrow, and can close."], "caution": "Some of these results are doubtful; see the notes after them.", "values": {"surface_energy_J_per_m2": null, "ionisation_energy_eV": null, "electron_affinity_eV": null}, "structure": {"cell": {"a": 14.929, "b": 7.002, "c": 9.158, "beta": 124.72}, "sites": [["Ag", "8f", 0.0924, 0.233, 0.1995], ["Ag", "8f", 0.1076, 0.461, 0.928], ["Ag", "8f", 0.1347, 0.1323, 0.5743], ["Te", "4e", 0, 0.929, 0.25], ["S", "8f", 0.1808, 0.4579, 0.7389]], "relaxed_in": "r²SCAN", "starting_structure": "a calculated one from the Alexandria database", "slab": {"atoms": 36, "thickness_A": 14.3, "surface_cell": {"a": 7.0, "b": 8.6, "gamma": 66.0}}}, "ground_state": {"method": "r²SCAN", "program": "dft", "energy_above_hull_meV_per_atom": 29, "magnetic_order": "none"}, "notes_on_the_results": {"notes": ["More than 3.5 Å below the face, neighbouring atoms move 0.8 Å against each other as the slab relaxes, so it may no longer be a piece of this crystal. So its figures are unreliable, and none is given as a value.", "The cut breaks 7.3 Ag–Te (2.72 to 3.24 Å) and 3.6 Ag–S (2.52 Å) bonds per nm², besides 10.9 Ag–Ag (2.91 to 3.19 Å) contacts, for the two new faces together."], "on_the_method": {"known_error": "None applies, since it gives no value."}}, "run_times": {"this_property": ["The learned potential PET-OMat, first guess at the structure, which DFT may not use (18 atoms): 12 s on 4 vCPUs (Intel Xeon).", "The learned potential PET-OMat, screening and relaxations of candidate slabs, 4 runs (at most 128 atoms): from 2.1 min (1 face) to 9.3 min (15 faces) on 16 vCPUs, summing to 17 min.", "r²SCAN relaxation in a fixed cell, 7 runs (cell with vacuum): from 71 s (54 atoms, 12 k-points, 8 steps) to 5.6 min (54 atoms, 12 k-points, 9 steps) on 16 vCPUs, summing to 16 min.", "r²SCAN single point, 10 runs: from 14 s (18 atoms, 80 k-points) to 1.7 min (54 atoms, 12 k-points, cell with vacuum) on 16 vCPUs, summing to 7.5 min.", "r²SCAN single point with band energies, 2 runs (54 atoms, 16 k-points, bands at 20 k-points, cell with vacuum): 97 s to 3.0 min each on 16 vCPUs (Intel Xeon).", "r²SCAN single point with band energies, 2 runs (18 atoms, bands at 1 k-point): 34 s (45 k-points) and 36 s (48 k-points) on 4 vCPUs (Intel Xeon).", "HSE06 single point with band energies (18 atoms, 45 k-points, bands at 2 k-points): 98 s on 16 vCPUs (Intel Xeon).", "HSE06 single point (18 atoms, 45 k-points): 5.0 min on 16 vCPUs (Intel Xeon).", "Together these used 14 vCPU-hours.", "These runs were for 5 cuts of its faces together."]}}